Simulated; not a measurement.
{"formula": "CsHgNpS3", "space_group": "Cmcm", "property": "magnetic ground state among collinear orders", "method": {"name": "r²SCAN+rVV10", "program": "dft", "known_error": "On compounds of Ce, Yb and the actinides in our tests, it told rightly whether a magnet has a net moment or is an antiferromagnet in 29 of 41, and gave moments to 30 of 43 that have no magnetic order."}, "notes": ["The moments are spins alone, and a site's is that within a sphere whose radius is about 0.4 of its atom's shortest bond.", "The values with spin–orbit coupling rest on a further run, with no atom moved and the spins started along c. All the others leave it out. A small change in an actinide's spin doesn't show that the coupling matters little.", "A partly filled 5f shell has several states in r²SCAN, and a calculation can end in one that is up to 0.1 eV per atom above the lowest, with another gap and another ranking of the magnetic orders.", "The moments on neptunium are the spins alone, without the orbital moment, which opposes the spin and is usually as large or larger. The real moments on neptunium, and their order, may be quite different, or they may vanish.", "r²SCAN puts the filled 5f levels of neptunium too high and the empty ones too low, so the real gap may be much wider than r²SCAN's.", "The ground state's two gaps alone don't show whether spin–orbit coupling has inverted the bands.", "With spin–orbit coupling a gap in r²SCAN+rVV10 is usually too narrow, unless the bands are inverted, so it needn't be nearer the real one than the gap without."], "caution": "Some of these results are doubtful; see the notes after them.", "values": {"magnetic_order": "ferromagnetic", "kind_of_order_is_decided_in_this_method": false, "net_moment_μB_per_formula_unit": 4.0, "magnetisation_T": 0.27, "site_moments_μB": {"Np": 3.69}, "with_spin_orbit": {"sizes_of_spin_moments_μB": {"Np": 3.55}, "net_spin_moment_μB_per_formula_unit": 3.87}, "without_it_on_the_same_k_points": {"sizes_of_spin_moments_μB": {"Np": 3.69}, "net_spin_moment_μB_per_formula_unit": 4.0}, "list_of_orders": [{"order": "spins opposed in none of the Np–Np pairs at 4.22 Å, none at 5.43 Å and all at 7.92 Å", "energy_meV_per_magnetic_atom": -0.5}, {"order": "spins opposed in all of the Np–Np pairs at 4.22 Å, none at 5.43 Å and half at 7.92 Å", "energy_meV_per_magnetic_atom": -0.4}, {"order": "spins opposed in none of the Np–Np pairs at 4.22 Å, half at 5.43 Å and none at 7.92 Å", "energy_meV_per_magnetic_atom": -0.2}, {"order": "spins opposed in none of the Np–Np pairs at 4.22 Å, half at 5.43 Å and all at 7.92 Å", "energy_meV_per_magnetic_atom": -0.2}, {"order": "parallel spins", "energy_meV_per_magnetic_atom": 0}, {"order": "spins opposed in none of the Np–Np pairs at 4.22 Å, all at 5.43 Å and all at 7.92 Å", "energy_meV_per_magnetic_atom": 0.3}]}, "structure": {"cell": {"a": 4.221, "b": 15.267, "c": 10.869}, "sites": [["Cs", "4c", 0, 0.2631, 0.25], ["Hg", "4c", 0, 0.5527, 0.25], ["Np", "4a", 0, 0, 0], ["S", "4c", 0, 0.9445, 0.25], ["S", "8f", 0, 0.3785, 0.5445]], "relaxed_in": "r²SCAN+rVV10", "starting_structure": "a calculated one from the Open Quantum Materials Database"}, "ground_state": {"method": "r²SCAN+rVV10", "program": "dft", "energy_above_hull_meV_per_atom": 20}, "notes_on_the_results": {"notes": ["By their coarse meshes of k-points, the list's energies can be several meV off.", "The lowest orders that were compared lie within 1 meV per magnetic atom of each other, so in this method the crystal would order only below about 10 K, if at all, unless other pairs of spins couple more strongly.", "The magnetic order is undecided, since the lowest states are too close to rank with confidence. One of them has opposed spins and no net moment, and the values are for another. The pairs that S bridges at over 140° are Np–S–Np at 5.43 Å (145°).", "This is the lowest state found from nine collinear starts. The list's distances and energies, per Np, are from rougher runs with fewer k-points, on the structure relaxed from parallel spins. With the full k-points, and relaxed only where that promised a gain, the best other state lies within 0.1 meV per Np of it. In the rougher runs, an opposed order at +0.9 meV per Np has a gap in r²SCAN+rVV10 that is 0.34 eV wider than parallel spins'. The list leaves out further states, from +0.1 up."]}}